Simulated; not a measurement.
{"formula": "Am4Pd3Au", "space_group": "Pmm2", "property": "magnetic ground state among collinear orders", "method": {"name": "r²SCAN", "program": "dft", "known_error": "On compounds of Ce, Yb and the actinides in our tests, it told rightly whether a magnet has a net moment or is an antiferromagnet in 29 of 41, and gave moments to 30 of 43 that have no magnetic order."}, "notes": ["The moments are spins alone, and a site's is that within a sphere whose radius is about 0.4 of its atom's shortest bond.", "A label such as Am1 counts that element's sites, in the structure's order.", "The values with spin–orbit coupling rest on a further run, with no atom moved and the spins started along c. All the others leave it out.", "The polarisation is averaged over about 0.1 eV.", "One compound that might be among its lowest competing phases, Am₁₀Pd₂₁ (structure by analogy, space group C2/m, with 62 atoms in its primitive cell), went uncalculated, so the energy above the hull may be too low.", "Nearly all the compounds of Am from which the hull is built are copies of like elements' compounds, so a missing competing phase is likelier than usual.", "A partly filled 5f shell has several states in r²SCAN, and a calculation can end in one that is up to 0.1 eV per atom above the lowest, with another gap and another ranking of the magnetic orders. In our tests, r²SCAN's volumes for metals with moments on americium ran from 4 to 15% too large. In our tests against measurement, r²SCAN bound trivalent americium too weakly, by about 0.8 eV for each Am atom, and tetravalent by 0.4. So it can make americium divalent where it really isn't.", "The moments on americium are the spins alone, without the orbital moment. In trivalent americium, the usual kind, the orbital moment cancels the spin, so americium may really have no moment.", "DFT can miss strong correlation in the 5f bands of americium, so the real states at the Fermi level may be quite different.", "r²SCAN can give a metal moments that are too large, or that the real one lacks, and can choose the wrong order."], "caution": "Some of these results are doubtful; see the notes after them.", "values": {"magnetic_order": "ferromagnetic", "kind_of_order_is_decided_in_this_method": true, "net_moment_μB_per_formula_unit": 28.2, "magnetisation_T": 1.67, "site_moments_μB": {"Am1": 6.49, "Am2": 6.46, "Am3": 6.46, "Am4": 6.45, "Pd1": -0.05, "Pd2": -0.05, "Pd3": -0.04}, "spin_polarisation_at_fermi_level_percent": 52, "with_spin_orbit": {"sizes_of_spin_moments_μB": {"Am": 6.2}, "net_spin_moment_μB_per_formula_unit": 27.21}, "without_it_on_the_same_k_points": {"sizes_of_spin_moments_μB": {"Am": 6.46}, "net_spin_moment_μB_per_formula_unit": 28.16}, "list_of_orders": [{"order": "parallel spins", "energy_meV_per_magnetic_atom": 0}, {"order": "spins opposed in all of the Am3–Am4 pairs at 3.76 Å, half of the Am2–Am3 pairs at 3.81 Å, half of the Am1–Am4 pairs at 3.85 Å and all of the Am1–Am2 pairs at 3.90 Å", "energy_meV_per_magnetic_atom": 7.2}, {"order": "spins opposed in all of the Am3–Am4 pairs at 3.76 Å, none of the Am2–Am3 pairs at 3.81 Å, none of the Am1–Am4 pairs at 3.85 Å and none of the Am1–Am2 pairs at 3.90 Å", "energy_meV_per_magnetic_atom": 7.7}]}, "structure": {"cell": {"a": 4.04, "b": 4.398, "c": 11.067}, "sites": [["Am", "1a", 0, 0, 0], ["Am", "1b", 0, 0.5, 0.2912], ["Am", "1c", 0.5, 0, 0.5051], ["Am", "1d", 0.5, 0.5, 0.781], ["Pd", "1a", 0, 0, 0.7252], ["Pd", "1b", 0, 0.5, 0.5645], ["Pd", "1c", 0.5, 0, 0.2285], ["Au", "1d", 0.5, 0.5, 0.0669]], "relaxed_in": "r²SCAN", "starting_structure": "a guess, made by putting other elements into another crystal's structure, with its cell estimated from like compounds, by learned potentials and a fit to DFT's volumes"}, "ground_state": {"method": "r²SCAN", "program": "dft", "energy_above_hull_meV_per_atom": 0}, "notes_on_the_results": {"notes": ["By their coarse meshes of k-points, the list's energies can be several meV off.", "This is the lowest state found from 29 collinear starts. The list's distances and energies, per Am, are from rougher runs with fewer k-points, on the structure relaxed from parallel spins. With the two compared states relaxed and with the full k-points, the best other state lies 4.9 meV per Am higher. The list leaves out further states, from +10.4 up.", "Spin–orbit coupling takes the ground state's density of states at the Fermi level from 0.61 to 1.22 per eV per atom. So large a change may come from a sharp peak, and is then unreliable."]}}